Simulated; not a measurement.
{"formula": "CuFeS4", "space_group": "P2/m", "property": "magnetic ground state among collinear orders", "method": {"name": "r²SCAN", "program": "dft", "known_error": "On metals of V to Ni other than oxides and halides in our tests, it told rightly whether a magnet has a net moment or is an antiferromagnet in 82 of 96, made strong magnets' net moments 14% too large on average, and gave moments to 13 of 22 that have no magnetic order. Its competing phases and elements may have used any of our builds. Put on one zero, their energies agreed within 0.13 meV per atom in nine of ten, but about one magnetic run in fifty ended in another state."}, "notes": ["The moments are spins alone, and a site's is that within a sphere whose radius is about 0.4 of its atom's shortest bond.", "Moments that are too large can reverse the polarisation's sign, as they do in iron.", "In our tests r²SCAN made most magnetic metals' net moments too large, a few by over half. A weak moment can be several times too large, and even a large one may not be real."], "caution": "Some of these results are doubtful; see the notes after them.", "values": {"magnetic_order": "ferromagnetic", "kind_of_order_is_decided_in_this_method": false, "net_moment_μB_per_formula_unit": 0.27, "magnetisation_T": 0.036, "site_moments_μB": {"Cu": 0.05, "Fe": 0.19}, "spin_polarisation_at_fermi_level_percent": -6, "list_of_orders": [{"order": "no moments", "energy_meV_per_magnetic_atom": 0}, {"order": "parallel spins (2.0 μB on Fe)", "energy_meV_per_magnetic_atom": 327}, {"order": "spins opposed in all of the Fe–Fe pairs at 5.60 Å (1.7 μB on Fe)", "energy_meV_per_magnetic_atom": 336}]}, "structure": {"cell": {"a": 4.578, "b": 3.486, "c": 5.607, "beta": 90.16}, "sites": [["Cu", "1a", 0, 0, 0], ["Fe", "1h", 0.5, 0.5, 0.5], ["S", "2m", 0.1977, 0, 0.3987], ["S", "2n", 0.3305, 0.5, 0.8773]], "relaxed_in": "r²SCAN", "starting_structure": "a calculated one from the Open Quantum Materials Database"}, "ground_state": {"method": "r²SCAN", "program": "dft", "energy_above_hull_meV_per_atom": 60}, "notes_on_the_results": {"notes": ["By their coarse meshes of k-points, the list's energies can be several meV off.", "The polarisation is averaged over about 0.1 eV, and is negative since it favours the minority spin.", "The magnetic order is undecided, since the lowest states are too close to rank with confidence. The values are for one of them. DFT often gives a metal weak moments that the real one lacks, so this one's may not be real.", "No state is clearly lower than this one, of those found from 18 collinear starts. The list's distances and energies, per Fe, are from rougher runs with fewer k-points, on the structure relaxed from parallel spins. With the two compared states relaxed and with the full k-points, the best other state lies 0.5 meV per Fe higher. One rougher run, whose opposed spins are slight within the atomic spheres, ended 0.2 meV per Fe above parallel spins, and isn't counted among the other states."]}}